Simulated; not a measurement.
{"formula": "LiCuNiF6", "space_group": "P4_2nm", "property": "electric field gradients and quadrupole couplings", "method": {"name": "r²SCAN+U (U = 3 eV on Cu and 2.4 eV on Ni)", "program": "our DFT code", "known_error": "In our tests on 74 crystals, none a known magnet or with a U, 83 quadrupole couplings lay typically 10% from the measured ones, but small ones can be far off, and in four salts with nearly degenerate d orbitals Fe's Mössbauer splittings were mostly 1.6 to 3 times too large."}, "notes": ["The gradients are for atoms at rest. Vzz is the tensor's principal value of largest size. A coupling is the size of eQVzz/h, for the isotope's tabulated quadrupole moment Q (Stone, IAEA, INDC(NDS)-0833, 2021). A site's number counts its element's sites in the structure's order.", "The gradient at Ni is less sure than the known error says. In our repeats of gradients over 0.3 × 10²¹ V/m² that passed our other checks, our DFT code's and VASP's sizes differed by over a quarter at 17 of 48 sites of Ni and 12 of 44 of Ir, against 4% of all others.", "The gradients are those of the magnetic state, whose order, uneven filling of the orbitals or slight distortion can give a site a gradient or an asymmetry that the structure's symmetry forbids. Where it makes a site's atoms differ, the largest is given. An NQR line leaves out the hyperfine field of that order, which would split it.", "The remaining notes are on the crystal's structure and ground state.", "In our tests on five chlorides and bromides, the gap in r²SCAN with a U was up to 1.5 eV too narrow. We have tested no fluoride, whose gap may be several eV too narrow.", "r²SCAN+U can choose the wrong magnetic order, or give one to a crystal that really has none.", "Where Cu is beyond divalent, the gap and the moments can be false: r²SCAN with a U gave both to LaCuO₃, whose films are paramagnetic metals (Wang et al., arXiv:2504.07369, 2025)."], "caution": "Some of these results are doubtful; see the notes after them.", "structure": {"cell": {"a": 4.58, "c": 8.936}, "sites": [["Li", "2a", 0, 0, 0], ["Cu", "2a", 0, 0, 0.3329], ["Ni", "2a", 0, 0, 0.6693], ["F", "4c", 0.1922, 0.1922, 0.4942], ["F", "4c", 0.195, 0.195, 0.1748], ["F", "4c", 0.2069, 0.2069, 0.8318]], "relaxed_in": "r²SCAN+U (U = 3 eV on Cu and 2.4 eV on Ni)", "starting_structure": "a calculated one from the Alexandria database"}, "values": {"sites": {"Li": {"Vzz_1e21_V_per_m2": 0.042, "asymmetry": 0.76, "isotope": "7Li", "quadrupole_coupling_size_MHz": 0.041, "highest_NQR_line_MHz": 0.022}, "Cu": {"Vzz_1e21_V_per_m2": 0.48, "asymmetry": 0.81, "Vzz_axis": "along c", "isotope": "63Cu", "quadrupole_coupling_size_MHz": 2.57, "highest_NQR_line_MHz": 1.42}, "Ni": {"Vzz_1e21_V_per_m2": 0.4, "asymmetry": 0.92, "isotope": "61Ni", "quadrupole_coupling_size_MHz": 1.59, "highest_NQR_line_MHz": 0.898}, "F1": {"Vzz_1e21_V_per_m2": 10.9, "asymmetry": 0.99}, "F2": {"Vzz_1e21_V_per_m2": 14.2, "asymmetry": 0.5}, "F3": {"Vzz_1e21_V_per_m2": 14.5, "asymmetry": 0.49}}}, "ground_state": {"method": "r²SCAN+U", "program": "our DFT code", "energy_above_hull_meV_per_atom": 0, "magnetic_order": "ferrimagnetic"}, "notes_on_the_results": {"notes": ["By Löwdin's projections, Cu's d orbitals hold 8.79 electrons, and dxy + dx²−y² − (dxz + dyz)/2 − dz² is +0.04, with z along the axis of Vzz. These counts move charge from anions to cations, so they compare only between sites with like neighbours, and to about 0.03 electron. A positive imbalance makes Vzz more positive, but uneven p orbitals, which aren't counted, often outweigh it.", "Where the asymmetry is near 1, Vzz's sign and axis say little."]}, "run_times": {"this_property": ["Our DFT code, r²SCAN+U single point with electric field gradients (18 atoms, 192 k-points, spin-polarised): 1.8 min on 4 vCPUs (Intel Xeon).", "Our DFT code, r²SCAN+U single point (18 atoms, 192 k-points, spin-polarised): 1.9 min on 4 vCPUs (Intel Xeon).", "Together these used 14 vCPU-minutes."]}}